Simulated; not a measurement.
{"material": "amorphous SiO₂/largely crystalline HfO₂ with an oxide layer of 50% Ga and 50% Mo", "family": "dipole layers between amorphous silica and largely crystalline hafnia", "design": {"dopant": "Ga", "codopant": "Mo", "share": 50}, "added_cations_1e14_per_cm2": {"Ga": 3.63, "Mo": 3.63}, "method": "Learned potentials made this structure. NEP89 quenched the two films, and PET-MAD relaxed them, and then, with every mass set to 25 u, melted the middle of the stack at 5000 K, held it at 3200 K for 4.5 ps, cooled it to 1400 K in 9 ps and then to 100 K, and relaxed it. r²SCAN at 500 eV (PAW, Γ point, dipole correction) then relaxed it for up to 12 steps, towards 0.12 eV/Å. Atoms tagged 0 stayed where the potentials put them, and those tagged 2 moved as one body. The undoped stacks' and crystalline oxides' values were calculated beforehand in the DFT code, with the same PAW files. A threshold shift is the vacuum step of a blank, which is the same stack with a layer of HfO₂, less this stack's.", "check_against_measurements": "This method missed its check: for six elements, differences between mean shifts were 0.32 V off, where 0.25 was allowed and predicting no change gives 0.44. That supports a large change's direction, and not its size. The other quantities are unchecked. No measured shift was compared for Ga. No measured shift was compared for Mo.", "limits": "There is no silicon channel, gate metal or fixed charge, and the layer was put at the interface by hand. The potentials have no explicit long-range electrostatics. PET-MAD's energies favour large dipoles more than r²SCAN's do, so it probably exaggerates differences between layers. The slab's free faces can set its gap. The melt's height is fixed by an assumed volume for each oxide, which the added thickness mostly repeats.", "note": "This is one small glass. Its step scatters from glass to glass by 0.6 to 1.2 V, depending on the layer, so only the mean of many is a prediction. A state's shares are as the DFT code divides it among the atoms, and another division would give other shares.", "zero_of_the_shifts": "The blank only adds HfO₂ to HfO₂, which should shift nothing, yet its vacuum step lies 0.26 ± 0.05 V from that of the stack with no layer, for an unknown cause. So the zero of these shifts is unsure by about that much, and those from the blank were mostly more negative than the measured ones.", "threshold_shift_of_all_cells_V": {"mean": -0.004, "standard_error": 0.075, "cells": 128, "mean_from_the_stack_with_no_layer": 0.261}, "r2SCAN": {"vacuum_step_hafnia_less_silica_eV": -0.39, "slab_gap_eV": 2.514, "highest_filled_state_shares": {"O": 0.95, "Si": 0.0, "Hf": 0.05, "Ga": 0.0, "Mo": 0.0}, "lowest_empty_state_shares": {"O": 0.38, "Si": 0.0, "Hf": 0.06, "Ga": 0.01, "Mo": 0.55}, "threshold_shift_V": -0.626, "largest_force_left_eV_per_angstrom": 0.094, "dopants": {"Ga": {"effective_coordination_number": 4.71, "oxygen_bond_angstrom": 1.933, "share_of_its_oxygens_on_Si": 0.17, "share_of_its_oxygens_on_Hf": 0.72}, "Mo": {"effective_coordination_number": 4.08, "oxygen_bond_angstrom": 1.785, "share_of_its_oxygens_on_Si": 0.11, "share_of_its_oxygens_on_Hf": 0.56}}, "Si_O_Si_bridges": 45, "oxygens_on_one_Si": 6, "O_O_bonds": 0}, "structure_from_the_learned_potentials": {"cell_angstrom": [10.5, 10.5, 30.0], "elements": "O Si O O O Si Si Si Si O O Si O O O O Si O O O O O O Si O Si O O O O O Si O O O O Si O O Si O O Si O Si Si O O O Si Si Si Si O Si Si O Si O O O Si Si O O O O O O O O O O Hf O O O Hf Hf Hf O O O Hf O O O O Hf Hf Hf Hf O Hf Hf O O O O O Hf Hf O O O Hf Hf Hf O O O O O O O Hf O O O O O O O Hf O O Hf Hf Hf O O Hf O O O O Hf O O O O O O Hf Ga Mo O Mo O O Ga O O Mo Ga O O O O O O Mo Ga O O O O O O O", "tags": "10011101111111000001100011010111011110101011100001010001110100000111000122221112212121111111212211222121222122221112111221121212211122112211221211111111111111111111111111", "positions_angstrom": [[6.472, 2.824, 12.426], [4.524, 10.298, 5.974], [1.972, 4.996, 6.52], [3.19, 0.021, 9.873], [3.775, 8.131, 11.183], [5.958, 4.261, 11.868], [3.104, 3.962, 7.09], [9.827, 6.739, 12.407], [9.386, 9.309, 13.756], [1.132, 8.842, 10.038], [6.149, 10.175, 14.944], [1.83, 10.153, 10.689], [4.4, 9.094, 13.534], [7.131, 4.826, 10.877], [4.598, 0.019, 7.612], [3.506, 0.895, 5.31], [0.924, 6.164, 6.985], [7.426, 4.479, 6.367], [9.435, 8.549, 8.684], [0.436, 5.576, 12.56], [9.888, 10.277, 12.574], [1.912, 10.171, 6.915], [0.801, 6.593, 8.554], [9.848, 1.529, 6.318], [10.189, 7.93, 13.456], [7.099, 7.385, 13.123], [3.828, 8.836, 5.749], [8.85, 1.91, 11.783], [4.62, 3.964, 6.423], [2.543, 5.526, 10.95], [4.858, 6.325, 9.783], [0.073, 7.734, 9.505], [3.237, 8.404, 8.268], [7.187, 2.391, 9.926], [8.624, 3.823, 14.253], [2.69, 4.803, 13.612], [3.179, 8.597, 12.595], [7.57, 10.186, 7.567], [8.732, 4.68, 18.113], [2.565, 8.672, 6.794], [0.77, 0.89, 10.709], [9.697, 3.078, 6.724], [7.259, 1.788, 11.44], [6.275, 7.578, 11.722], [5.18, 7.703, 10.544], [2.15, 1.126, 6.193], [9.974, 0.565, 7.631], [9.91, 5.659, 6.601], [6.497, 2.114, 6.954], [3.814, 5.097, 10.001], [7.138, 0.727, 6.383], [9.752, 0.674, 11.253], [8.919, 4.444, 7.072], [8.658, 4.427, 8.691], [4.135, 9.626, 8.896], [7.353, 3.967, 9.529], [5.471, 8.942, 9.54], [2.038, 5.78, 12.462], [6.092, 4.233, 8.569], [2.199, 9.832, 12.246], [2.488, 2.455, 7.089], [8.942, 10.105, 8.449], [6.124, 3.7, 7.026], [1.508, 7.546, 6.311], [8.492, 1.073, 5.538], [8.315, 6.34, 12.885], [8.869, 0.11, 9.999], [9.842, 7.124, 10.826], [3.309, 4.565, 8.555], [6.03, 0.002, 5.438], [0.724, 1.404, 5.461], [4.6, 4.072, 11.013], [3.639, 2.69, 22.872], [5.389, 3.807, 23.153], [0.142, 5.217, 22.671], [5.382, 5.178, 24.622], [3.562, 6.874, 15.561], [9.814, 0.45, 16.998], [6.946, 0.587, 20.66], [7.142, 1.224, 24.262], [7.14, 10.468, 22.681], [9.221, 3.983, 20.898], [1.888, 10.428, 24.634], [8.728, 8.252, 19.28], [7.136, 7.941, 22.864], [5.365, 9.446, 20.988], [5.266, 4.088, 20.992], [3.949, 1.432, 15.57], [5.036, 8.42, 15.736], [3.562, 5.208, 20.604], [10.472, 0.262, 20.507], [5.518, 8.496, 18.984], [3.627, 5.218, 22.671], [2.254, 7.866, 19.474], [8.892, 3.806, 23.156], [8.886, 5.181, 24.623], [1.894, 3.962, 21.064], [1.5, 7.131, 17.848], [8.894, 10.428, 24.633], [5.389, 10.429, 24.636], [5.386, 9.059, 23.163], [3.489, 0.204, 20.579], [3.636, 10.466, 22.679], [10.27, 1.901, 18.68], [0.141, 2.691, 22.874], [3.632, 6.469, 24.257], [1.89, 3.808, 23.16], [0.274, 5.224, 20.647], [0.141, 10.469, 22.675], [0.135, 7.943, 22.866], [5.393, 2.371, 24.682], [1.882, 7.621, 24.686], [10.122, 6.802, 19.616], [8.84, 1.224, 20.878], [4.101, 6.905, 19.581], [3.64, 1.222, 24.262], [7.167, 2.47, 19.531], [3.576, 9.375, 19.081], [2.683, 1.282, 18.154], [1.892, 2.371, 24.69], [5.387, 7.619, 24.684], [1.765, 9.322, 20.939], [3.242, 4.228, 16.36], [7.134, 6.472, 24.252], [1.77, 1.37, 20.499], [7.132, 5.217, 22.667], [10.387, 5.932, 17.611], [8.887, 9.059, 23.159], [0.141, 1.22, 24.263], [1.018, 1.063, 16.005], [6.283, 2.654, 15.191], [6.154, 1.007, 16.447], [7.143, 2.692, 22.869], [8.882, 7.621, 24.683], [10.139, 9.74, 18.592], [1.95, 6.484, 20.876], [1.885, 9.059, 23.16], [3.635, 7.942, 22.872], [3.528, 3.688, 19.174], [7.071, 7.148, 19.42], [1.886, 5.179, 24.633], [8.89, 2.372, 24.689], [9.151, 9.123, 21.03], [0.135, 6.473, 24.256], [6.069, 10.001, 13.17], [5.449, 3.248, 19.206], [8.038, 1.186, 16.947], [2.574, 5.423, 15.391], [5.204, 2.192, 17.794], [7.04, 5.236, 15.986], [8.914, 3.165, 19.242], [5.057, 1.474, 20.382], [7.809, 8.922, 13.225], [7.017, 4.154, 14.624], [7.25, 6.065, 17.75], [5.402, 9.809, 17.289], [5.792, 7.338, 17.238], [0.812, 4.41, 18.794], [6.023, 4.711, 18.466], [5.92, 5.074, 13.266], [2.38, 7.266, 13.062], [2.71, 0.644, 16.479], [1.753, 2.79, 19.232], [6.496, 0.391, 11.695], [9.485, 9.866, 15.248], [7.225, 9.78, 19.173], [6.255, 7.4, 14.463], [0.824, 5.534, 15.786], [3.038, 9.429, 16.208], [8.821, 7.21, 17.38]]}, "structure_after_r2SCAN": {"cell_angstrom": [10.5, 10.5, 30.0], "elements": "O Si O O O Si Si Si Si O O Si O O O O Si O O O O O O Si O Si O O O O O Si O O O O Si O O Si O O Si O Si Si O O O Si Si Si Si O Si Si O Si O O O Si Si O O O O O O O O O O Hf O O O Hf Hf Hf O O O Hf O O O O Hf Hf Hf Hf O Hf Hf O O O O O Hf Hf O O O Hf Hf Hf O O O O O O O Hf O O O O O O O Hf O O Hf Hf Hf O O Hf O O O O Hf O O O O O O Hf Ga Mo O Mo O O Ga O O Mo Ga O O O O O O Mo Ga O O O O O O O", "tags": "10011101111111000001100011010111011110101011100001010001110100000111000122221112212121111111212211222121222122221112111221121212211122112211221211111111111111111111111111", "positions_angstrom": [[6.439, 2.728, 12.372], [4.524, 10.298, 5.974], [1.972, 4.996, 6.52], [3.205, 0.034, 9.867], [3.813, 8.109, 11.156], [5.952, 4.189, 11.865], [3.104, 3.962, 7.09], [9.887, 6.695, 12.397], [9.441, 9.253, 13.742], [1.145, 8.873, 10.004], [6.261, 10.09, 14.908], [1.849, 10.163, 10.692], [4.453, 9.06, 13.496], [7.135, 4.762, 10.889], [4.598, 0.019, 7.612], [3.506, 0.895, 5.31], [0.924, 6.164, 6.985], [7.426, 4.479, 6.367], [9.435, 8.549, 8.684], [0.492, 5.53, 12.55], [9.947, 10.226, 12.558], [1.912, 10.171, 6.915], [0.801, 6.593, 8.554], [9.848, 1.529, 6.318], [10.247, 7.871, 13.455], [7.172, 7.353, 13.054], [3.828, 8.836, 5.749], [8.848, 1.862, 11.792], [4.62, 3.964, 6.423], [2.566, 5.563, 10.909], [4.887, 6.317, 9.741], [0.093, 7.748, 9.5], [3.237, 8.404, 8.268], [7.223, 2.353, 9.886], [8.706, 3.747, 14.043], [2.815, 4.746, 13.5], [3.224, 8.569, 12.575], [7.57, 10.186, 7.567], [8.909, 4.527, 18.072], [2.565, 8.672, 6.794], [0.796, 0.906, 10.721], [9.697, 3.078, 6.724], [7.272, 1.721, 11.396], [6.329, 7.536, 11.662], [5.216, 7.688, 10.511], [2.15, 1.126, 6.193], [9.974, 0.565, 7.631], [9.91, 5.659, 6.601], [6.497, 2.114, 6.954], [3.833, 5.103, 9.986], [7.138, 0.727, 6.383], [9.78, 0.651, 11.263], [8.919, 4.444, 7.072], [8.658, 4.427, 8.691], [4.135, 9.626, 8.896], [7.357, 3.939, 9.523], [5.481, 8.938, 9.513], [2.09, 5.759, 12.44], [6.092, 4.233, 8.569], [2.242, 9.805, 12.229], [2.488, 2.455, 7.089], [8.942, 10.105, 8.449], [6.124, 3.7, 7.026], [1.508, 7.546, 6.311], [8.492, 1.073, 5.538], [8.368, 6.289, 12.82], [8.895, 0.105, 9.996], [9.913, 7.119, 10.827], [3.309, 4.565, 8.555], [6.03, 0.002, 5.438], [0.724, 1.404, 5.461], [4.599, 4.061, 10.993], [3.82, 2.478, 22.839], [5.57, 3.594, 23.12], [0.323, 5.004, 22.639], [5.563, 4.965, 24.589], [3.699, 6.763, 15.518], [9.986, 0.371, 16.992], [7.135, 0.41, 20.639], [7.323, 1.011, 24.23], [7.321, 10.255, 22.648], [9.399, 3.789, 20.857], [2.069, 10.215, 24.602], [8.907, 8.084, 19.227], [7.317, 7.728, 22.831], [5.537, 9.246, 20.956], [5.445, 3.905, 20.933], [4.072, 1.34, 15.419], [5.17, 8.314, 15.728], [3.725, 5.02, 20.572], [10.658, 0.056, 20.498], [5.696, 8.328, 18.951], [3.808, 5.005, 22.639], [2.454, 7.702, 19.455], [9.074, 3.593, 23.123], [9.067, 4.968, 24.59], [2.059, 3.764, 21.027], [1.604, 7.091, 17.828], [9.075, 10.216, 24.6], [5.57, 10.216, 24.603], [5.568, 8.846, 23.13], [3.691, 0.014, 20.579], [3.817, 10.254, 22.646], [10.46, 1.802, 18.593], [0.322, 2.478, 22.841], [3.814, 6.256, 24.224], [2.071, 3.596, 23.127], [0.438, 5.045, 20.618], [0.322, 10.256, 22.642], [0.316, 7.73, 22.834], [5.574, 2.158, 24.65], [2.063, 7.408, 24.654], [10.249, 6.607, 19.598], [9.036, 1.04, 20.82], [4.275, 6.721, 19.544], [3.822, 1.009, 24.23], [7.334, 2.285, 19.49], [3.755, 9.233, 19.042], [2.75, 1.229, 17.98], [2.073, 2.158, 24.657], [5.568, 7.406, 24.652], [1.954, 9.125, 20.919], [3.592, 4.066, 16.196], [7.315, 6.259, 24.219], [1.964, 1.161, 20.402], [7.313, 5.004, 22.635], [10.58, 5.798, 17.582], [9.068, 8.846, 23.126], [0.322, 1.007, 24.23], [1.128, 0.92, 15.838], [6.491, 2.54, 15.183], [6.33, 0.881, 16.443], [7.324, 2.479, 22.836], [9.064, 7.408, 24.651], [10.273, 9.621, 18.558], [2.12, 6.294, 20.825], [2.066, 8.846, 23.127], [3.816, 7.729, 22.84], [3.694, 3.518, 19.132], [7.24, 6.974, 19.361], [2.067, 4.966, 24.601], [9.072, 2.159, 24.657], [9.34, 8.922, 20.997], [0.316, 6.26, 24.224], [6.105, 9.953, 13.146], [5.61, 3.066, 19.169], [8.2, 1.078, 16.968], [2.806, 5.261, 15.315], [5.315, 1.964, 17.78], [7.275, 5.146, 15.911], [9.058, 3.009, 19.196], [5.236, 1.285, 20.363], [7.884, 8.872, 13.163], [7.139, 4.06, 14.566], [7.43, 5.89, 17.718], [5.612, 9.659, 17.266], [5.935, 7.177, 17.182], [1.022, 4.29, 18.748], [6.208, 4.492, 18.375], [5.951, 4.964, 13.278], [2.423, 7.242, 13.046], [2.832, 0.563, 16.33], [1.902, 2.624, 19.165], [6.535, 0.312, 11.646], [9.535, 9.786, 15.234], [7.4, 9.605, 19.159], [6.321, 7.324, 14.381], [1.085, 5.307, 15.813], [3.209, 9.339, 16.153], [9.003, 7.058, 17.332]]}, "run_times": ["melt and quench of 2 cells with the learned potential PET-MAD, 64 runs (170 atoms): 2,516 to 6,238 s each on 4 vCPUs (AMD EPYC, Intel Xeon).", "r²SCAN relaxation, 128 runs (170 atoms): 104 to 777 s each on 16 vCPUs (AMD EPYC, Intel Xeon).", "HSE06 single point, 4 runs (170 atoms): 717 to 987 s each on 16 vCPUs (AMD EPYC, Intel Xeon)."]}